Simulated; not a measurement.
{"formula": "Hf3Nb2Sn3", "space_group": "P6_3/mcm", "property": "relaxed structure and formation energy", "method": {"name": "r²SCAN", "program": "dft", "known_error": "On alloys and other crystals with few anions or none in our tests, it missed measured formation enthalpies by 0.05 eV per atom and volumes by 1.5% on average. Its competing phases and elements may have used any of our builds. Put on one zero, their energies agreed within 0.13 meV per atom in nine of ten, but about one magnetic run in fifty ended in another state."}, "notes": ["A learned potential took the relaxation's first steps, and DFT finished it. No distortion of lower symmetry was looked for, except any that an order of spins or orbitals brings, so the crystal may be unstable against one.", "The values with spin–orbit coupling rest on a further run, with no atom moved. All the others leave it out.", "The hull is built from a list of measured and predicted phases of these elements, in the same method. Most of those were relaxed by a learned potential and then loosely by DFT, which in a few left the potential's cell as it was.", "In our tests the cohesive energies of 22 transition metals missed by 0.4 eV per atom on average, and a compound carries its elements' errors in proportion.", "The states at the Fermi level are averaged over about 0.1 eV.", "The formation energy is relative to hcp Hf, bcc Nb and grey Sn.", "Our list of phases has no other structure of this formula, so none was compared.", "r²SCAN puts grey tin, the reference for Sn, about 0.1 eV per atom too far below white tin, the metal (against the real difference in Mehl et al., arXiv:2010.07168). So a metal's formation energy can be about 0.1 eV too high for each Sn atom, as our fit to measured intermetallics also finds, with a wide scatter. That changes its energy above the hull only where elemental Sn is a competing phase."], "structure": {"cell": {"a": 8.31, "c": 5.573}, "sites": [["Hf", "6g", 0.2448, 0, 0.25], ["Nb", "4d", "1/3", "2/3", 0], ["Sn", "6g", 0.6043, 0, 0.25]], "relaxed_in": "r²SCAN", "before_relaxation": {"source": "a guess, made by putting other elements into another crystal's structure, and relaxing or resizing it with learned potentials", "space_group": "P6_3/mcm", "cell": {"a": 8.304, "c": 5.585}, "sites": [["Hf", "6g", 0.2429, 0, 0.25], ["Nb", "4d", "1/3", "2/3", 0], ["Sn", "6g", 0.6028, 0, 0.25]]}}, "values": {"formation_energy_eV_per_atom": -0.385, "energy_above_hull_meV_per_atom": 0, "cohesive_energy_eV_per_atom": 5.6, "band_gap_eV": 0.0, "states_at_fermi_level_per_eV_per_atom": 0.66, "unenhanced_sommerfeld_coefficient_mJ_per_K2_per_mol_of_atoms": 1.55, "density_g_per_cm3": 10.74, "volume_Å3_per_atom": 20.83, "magnetic_order": "none", "formation_energy_with_spin_orbit_eV_per_atom": -0.389, "band_gap_with_spin_orbit_eV": 0.0, "states_at_fermi_level_with_spin_orbit_per_eV_per_atom": 0.68, "dimensions_of_bonding": 3, "is_polar": false, "nearest_neighbours_Å": {"Nb–Nb": 2.79, "Hf–Sn": 2.87}, "neighbours": {"Hf": "5 Sn (2 at 2.87, 1 at 2.99 and 2 at 3.06 Å), 6 Hf (4 at 3.45 and 2 at 3.52 Å) and 4 Nb at 3.49 Å", "Nb": "2 Nb at 2.79 Å, 6 Sn at 2.91 Å and 6 Hf at 3.49 Å", "Sn": "5 Hf (2 at 2.87, 1 at 2.99 and 2 at 3.06 Å), 4 Nb at 2.91 Å and 2 Sn at 3.28 Å"}, "lowest_mixture_of_other_formulas": [{"formula": "Hf5Sn4", "space_group": "P6_3/mcm", "share_of_atoms": 0.562, "formation_energy_eV_per_atom": -0.436, "structure_is_from": "the Materials Project"}, {"formula": "Nb3Sn", "space_group": "Pm-3n", "share_of_atoms": 0.25, "formation_energy_eV_per_atom": -0.226, "structure_is_from": "the Materials Project"}, {"formula": "HfNbSn", "space_group": "I4/mmm", "share_of_atoms": 0.188, "formation_energy_eV_per_atom": -0.35, "structure_is_from": "Alexandria"}], "energy_above_that_mixture_meV_per_atom": -18}, "notes_on_the_results": {"notes": ["The relaxed crystal is itself among the listed phases, one built by analogy with a form of Hf₃Nb₂Ga₃.", "No lower state came from starting with parallel or opposed spins."]}, "run_times": {"relaxation_and_ground_state": ["The learned potential PET-MAD, first guess at the structure, which DFT may not use (16 atoms): 9 s on 4 vCPUs (Intel Xeon).", "r²SCAN single point, 5 runs (16 atoms): from 19 s (175 k-points, light settings) to 67 s (36 k-points, spin-polarised) on 4 vCPUs (Intel Xeon), summing to 2.9 min.", "r²SCAN single point, 8 runs (spin-polarised, light settings): from 11 s (16 atoms, 175 k-points) to 60 s (32 atoms, 126 k-points) on 16 vCPUs, summing to 3.3 min.", "r²SCAN relaxation (16 atoms, 175 k-points, 5 steps): 10 s on 16 vCPUs (AMD EPYC).", "r²SCAN single point with band energies (16 atoms, 175 k-points, bands at 78 k-points): 14 s on 16 vCPUs (AMD EPYC).", "r²SCAN single point with density of states (16 atoms, 96 k-points, 768-point k-mesh for the density of states): 11 s on 16 vCPUs (AMD EPYC).", "r²SCAN+SOC single point with density of states (16 atoms, 96 k-points, 768-point k-mesh for the density of states): 2.1 min on 16 vCPUs (Intel Xeon).", "Together these used 1.8 vCPU-hours."]}}